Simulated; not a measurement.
{"formula": "VN", "space_group": "I4_1md", "property": "Seebeck coefficient against doping and temperature", "of": {"carriers": "electrons"}, "method": {"name": "Boltzmann equation at a constant relaxation time, on HSE06's bands with spin–orbit coupling, as our own script fitted them to its levels and r²SCAN's", "program": "The DFT code and BoltzTraP2 26.3.1", "known_error": "In our tests on five undoped semimetals at 300 K, it had the wrong sign in two, and missed the measured coefficients by 8 to 79 μV/K, while it gave another, Fe₂VAl, a false gap of about 1 eV. In later tests with the DFT code on ScAs and WSi₂, whose bands overlap by over 1 eV, it had the right signs, and missed their small coefficients by up to 7 μV/K. In our tests on 16 doped crystals with gaps under 1 eV in r²SCAN, it missed 66 measured coefficients by 20 μV/K in the median, and nine in ten by under 70."}, "notes": ["BoltzTraP2 interpolated the bands from 452 k-points that symmetry leaves distinct, and misses further points near the edges by about 1 meV.", "The undoped values hang on the gap, and the coefficient above all on the assumption that electrons and holes have the same relaxation time. At 300 K they hold only for a perfect crystal, since a real one's defects can outnumber so few carriers.", "Each mass is that of one parabolic band with as many electrons and the same conductivity or Seebeck coefficient. Those are of the electrons alone, and count the undoped crystal's own among them.", "The values without an axis are for grains of all orientations side by side.", "While one sign of carrier conducts, the coefficient depends on how the relaxation time changes with energy, and not on its length. The second set of values has scattering in proportion to the density of states, which in doped crystals missed measurements by more, nearly always falling short, and sometimes had the wrong sign.", "Doping only moves the Fermi level in the static crystal's bands, which is crude at 10²¹ per cm³. Phonon drag and polarons are left out, and whether the crystal can be so doped or so heated isn't calculated."], "caution": "Some of these results are doubtful; see the notes after them.", "values": {"net_doping_per_cm3": [1e+18, 1e+19, 1e+20, 1e+21], "seebeck_coefficient_microvolt_per_K": {"300 K": [-582, -389, -203, -78], "600 K": [90, -349, -306, -147], "900 K": [104, 27, -313, -200]}, "seebeck_coefficient_with_scattering_by_density_of_states_microvolt_per_K": {"300 K": [-470, -314, -142, -26], "600 K": [302, 144, -208, -67], "900 K": [214, 220, 33, -101]}, "seebeck_coefficient_by_axis_microvolt_per_K": {"a": {"300 K": [-582, -390, -205, -82], "600 K": [138, -322, -312, -155], "900 K": [130, 60, -309, -207]}, "c": {"300 K": [-582, -388, -202, -69], "600 K": [-45, -398, -297, -134], "900 K": [25, -62, -322, -185]}}, "conductivity_over_relaxation_time_1e18_per_ohm_m_s": {"300 K": [0.041, 0.4, 4.0, 36], "600 K": [0.34, 0.46, 3.7, 34], "900 K": [2.1, 1.9, 3.6, 30]}, "conductivity_over_relaxation_time_by_axis_1e18_per_ohm_m_s": {"a": {"300 K": [0.037, 0.37, 3.7, 34], "600 K": [0.37, 0.45, 3.5, 33], "900 K": [2.3, 2.1, 3.5, 30]}, "c": {"300 K": [0.047, 0.47, 4.6, 39], "600 K": [0.26, 0.47, 4.0, 35], "900 K": [1.6, 1.5, 3.6, 30]}}, "undoped_seebeck_coefficient_microvolt_per_K": {"300 K": 305, "600 K": 159, "900 K": 111}, "undoped_seebeck_coefficient_with_scattering_by_density_of_states_microvolt_per_K": {"300 K": 566, "600 K": 298, "900 K": 213}, "undoped_seebeck_coefficient_by_axis_microvolt_per_K": {"a": {"300 K": 374, "600 K": 198, "900 K": 136}, "c": {"300 K": 91, "600 K": 39, "900 K": 35}}, "undoped_conductivity_over_relaxation_time_1e18_per_ohm_m_s": {"300 K": 0.0044, "600 K": 0.36, "900 K": 2.1}, "undoped_conductivity_over_relaxation_time_by_axis_1e18_per_ohm_m_s": {"a": {"300 K": 0.005, "600 K": 0.41, "900 K": 2.4}, "c": {"300 K": 0.0033, "600 K": 0.27, "900 K": 1.6}}, "undoped_carriers_of_each_sign_per_cm3": {"300 K": 2.6e+16, "600 K": 2.4e+18, "900 K": 1.6e+19}, "fermi_level_above_the_conduction_band_bottom_eV": {"300 K": [-0.1, -0.04, 0.03, 0.16], "600 K": [-0.22, -0.15, -0.03, 0.13], "900 K": [-0.26, -0.24, -0.12, 0.09]}, "conductivity_mass_in_electron_masses": {"300 K": [0.7, 0.7, 0.71, 0.79], "600 K": [0.76, 0.76, 0.77, 0.84], "900 K": [0.87, 0.87, 0.88, 0.94]}, "seebeck_mass_in_electron_masses": {"300 K": [2.0, 2.1, 2.1, 2.7], "600 K": [2.5, 2.5, 2.5, 3.0], "900 K": [2.9, 2.9, 2.9, 3.2]}, "highest_power_factor_over_relaxation_time_1e10_W_per_m_K2_s": {"300 K": 22, "600 K": 73, "900 K": 120}, "doping_at_that_power_factor_per_cm3": {"300 K": 1e+21, "600 K": 1e+21, "900 K": 1e+21}, "seebeck_coefficient_at_that_power_factor_microvolt_per_K": {"300 K": -78, "600 K": -147, "900 K": -200}, "with_a_coefficient_of_at_least_100_microvolt_per_K": {"highest_power_factor_over_relaxation_time_1e10_W_per_m_K2_s": {"300 K": 20}, "doping_at_that_power_factor_per_cm3": {"300 K": 5e+20}, "seebeck_coefficient_at_that_power_factor_microvolt_per_K": {"300 K": -101}}, "gap_of_these_bands_eV": 0.34}, "structure": {"cell": {"a": 2.672, "c": 9.495}, "sites": [["V", "4a", 0, 0, 0], ["N", "4a", 0, 0, 0.4177]], "relaxed_in": "r²SCAN", "starting_structure": "a guess, made by putting other elements into a known structure and scaling its cell"}, "ground_state": {"method": "r²SCAN", "program": "dft", "energy_above_hull_meV_per_atom": 26, "magnetic_order": "none"}, "notes_on_the_results": {"notes": ["The bands are r²SCAN's, corrected by a fit to HSE06's own levels at 78 k-points. Near the edges the fit misses a point that is left out of it by about 7 meV, on average.", "The bands have a gap of 0.34 eV, against a gap of 0.07 eV in r²SCAN with spin–orbit coupling.", "Within 0.3 eV of their bottom, the conduction bands have minima at a point near k = (0.24, 0.24, 0) (4 valleys, in one spin–orbit branch), at a point near k = (0.24, 0.24, 0) (4 valleys, in one spin–orbit branch, 0.02 eV higher), at a point near k = (0.36, 0, 1) (4 valleys, in one spin–orbit branch, 0.17 eV higher) and at a point near k = (0.36, 0, 1) (4 valleys, in one spin–orbit branch, 0.20 eV higher). Here k is in the reciprocal axes of the conventional cell. Valleys with a barrier of under 15 meV between them count as one. Where the coupling parts the spins, a valley that is named for a point may lie beside it.", "The undoped crystal's own electrons and holes change the coefficient by 10 μV/K or more up to 10¹⁹ per cm³ at 600 K and up to 10²⁰ at 900 K, and the second set's often at heavier doping and lower temperature too. Those values, of which some even have their sign reversed, hang on the gap, and on giving electrons and holes the same relaxation time.", "The highest power factor is sought among the dopings of 10¹⁷ to 10²¹ per cm³ that give the coefficient the carriers' own sign, and leave the Fermi level within 0.5 eV of the gap. At 300, 600 and 900 K it is still rising at one of those limits. At 300 K its coefficient is under 100 μV/K in size, so the carriers' own conduction of heat would leave a poor thermoelectric.", "The remaining notes are on the crystal's structure and ground state.", "The crystal lies 26 meV per atom above another structure of this formula, one from the Materials Project in space group P-6m2.", "In r²SCAN, a gap as narrow as this crystal's is often half the real one, or less."]}, "run_times": {"this_property": ["r²SCAN+SOC single point with band energies, 7 runs (4 atoms, 512 k-points): from 8 s (bands at 30 k-points) to 16 s (bands at 182 k-points) on 4 vCPUs (AMD EPYC), summing to 73 s.", "Gaussian-process model of a hybrid's correction to the bands, 3 runs: 2 s each on 4 vCPUs (AMD EPYC), summing to 6 s.", "HSE06+SOC single point with band energies, 2 runs (4 atoms, 243 k-points, light settings): 28 s (bands at 28 k-points) and 34 s (bands at 20 k-points) on 16 vCPUs (AMD EPYC).", "BoltzTraP2, band interpolation and Boltzmann transport (4 atoms, 8 bands, 452 irreducible k-points): 45 s on 4 vCPUs (AMD EPYC).", "BoltzTraP2, band interpolation and search for valleys (4 atoms, 8 bands, 452 irreducible k-points): 39 s on 4 vCPUs (AMD EPYC).", "Together these used 27 vCPU-minutes."]}}